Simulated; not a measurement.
{"formula": "Zr6RhSe2", "space_group": "P-62m", "property": "optical response and colour of a metal", "method": {"name": "r²SCAN", "program": "dft", "known_error": "In our tests on 21 metals, its reflectance near 633 nm missed the measured one by 4 percentage points in the median, but by 19 to 28 in copper, TiN and AuAl₂, and in an earlier test by 38 in VN."}, "notes": ["The spectrum is that of independent particles, without local fields or spin–orbit coupling. The free electrons' damping isn't calculated, but taken as 0.1 eV. The transitions between bands are smeared by 0.1 eV, and their lifetimes, which would smooth peaks and dips, are left out.", "A reflectance is a flat surface's at normal incidence, and the colour is that of its mirror reflection in daylight. They and ε are means over polarisations. The film is free-standing and has that mean ε, and the sunlight is AM1.5G. The sphere is far smaller than the wavelength, and a value for a range is a mean over photon energy.", "The lowest plasmon is taken as the first energy at which ε₁ rises through zero with an ε₂ under 2, or under 5 if that zero is sharp. The strongest peak of energy loss can lie far higher. Over 8 eV ε₁ often grazes zero, so the plasmon can be many eV wide, and another zero could have counted. Its energy hasn't been tested against measurement."], "caution": "The crystal's structure or ground state is in some doubt; see the notes after the results.", "values": {"unscreened_plasma_energy_of_free_electrons_eV": 3.24, "least_unscreened_plasma_energy_over_polarisations_eV": 1.88, "polarisation_of_plasmon_and_onset": "along c", "lowest_plasmon_eV": 11.7, "interband_onset_eV": null, "reflectance_percent": {"450 nm": 56, "550 nm": 59, "633 nm": 60, "650 nm": 60}, "permittivity_at_633_nm": {"ε1": -2.2, "ε2": 26}, "interband_ε2": {"0.5 eV": 61, "0.75 eV": 58, "1 eV": 44, "1.25 eV": 34, "1.5 eV": 37, "2 eV": 26, "3 eV": 13, "5 eV": 8.3}, "plasmonic_quality_−ε1/ε2_at_633_nm": 0.08, "colour_CIELAB": {"L*": 81, "a*": 1, "b*": 3, "C*": 3}, "sunlight_absorbed_by_an_opaque_piece_percent": 39, "daylight_through_a_10_nm_film_percent": 20, "width_of_hyperbolic_range_eV": 0.0, "absorption_of_a_small_sphere_in_water_um2_per_um3": {"400 to 700 nm": 14, "700 to 1350 nm": 3.7}, "mean_interband_ε2_from_800_to_2500_nm": 46}, "structure": {"cell": {"a": 7.562, "c": 3.625}, "sites": [["Zr", "3f", 0.4161, 0, 0], ["Zr", "3g", 0.746, 0, 0.5], ["Rh", "1a", 0, 0, 0], ["Se", "2d", "1/3", "2/3", 0.5]], "relaxed_in": "r²SCAN", "starting_structure": "a calculated one from the Alexandria database"}, "ground_state": {"method": "r²SCAN", "program": "dft", "energy_above_hull_meV_per_atom": 43, "magnetic_order": "none"}, "notes_on_the_results": {"notes": ["The free electrons' plasma energy is 3.24 eV (1.9 across c and 4.9 along c). The plasmon is given for light polarised along c, where the crystal conducts best. That polarisation's ε₁ first rises through zero at 3.28 eV, but with an ε₂ of 8.8 that is too damped to count as a plasmon. The lowest zero that is sharp, or has little loss, is the plasmon at 11.70 eV.", "Up to 8 eV, the mean ε₂ of the transitions between bands has a local peak of 62 at 0.5 eV. For light polarised along c, the ε₂ of the transitions between bands is already over 1 at 0.3 eV, the lowest energy that is looked at, so no onset is given. A clear window, in which it stays under 1 just above the plasmon, is looked for only where the plasmon lies under 5 eV.", "At 633 nm, by axis, ε is 0.36 + 26i across c and −7.4 + 27i along c. Depending on the polarisation, it reflects 58% across c and 64% along c, a contrast of 6 points.", "The absorption of a small sphere of it in water has no strong, clear peak between 0.5 and 5 eV, but rises to 65 μm² per μm³ by 5 eV. The sphere's plasmon needs ε₁ near −3.5 and a small ε₂.", "From 0.3 eV, the lowest energy that is looked at, to 2.01 eV, ε₁ is negative for one polarisation and positive for another, and that is the widest of several such stretches. But to count as hyperbolic it has to be larger in size than ε₂ in both, and no such range is 0.05 eV wide. Within that stretch it comes nearest at 0.30 eV, where ε is 49 + 80i across c and −166 + 116i along c.", "The remaining notes are on the crystal's structure and ground state.", "The crystal lies 43 meV per atom above another structure of this formula, one built by analogy with a form of Zr₆FeSe₂, in space group Pnnm."]}, "run_times": {"this_property": ["r²SCAN single point with independent-particle optics (9 atoms, 432 k-points, 149 bands, k·p interpolation between the k-points): 75 s on 4 vCPUs (AMD EPYC)."]}}